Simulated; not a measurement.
{"material": "PdAl2", "structure_type": "space group Fm-3m", "space_group": "Fm-3m (225)", "method": "Plane-wave PAW DFT, on a perfect, fully ordered crystal. r²SCAN, PBEsol and RPBE each relaxed it at 0 K within its space group, and searched its primitive cell for a lower electronic or magnetic state. Each keeps its own lattice. The main method is r²SCAN, whose lattice and moments any further method takes, with no such search. Spin–orbit coupling is left out unless it's named. Each film or square line is a flawless single crystal at 295 K, with the bulk's bands, and with walls that are assumed to scatter every electron diffusely. Grain boundaries, liners, surface states and confinement are left out, so the narrowest widths only show that model's limit. It's solved in the relaxation-time approximation, in which each state takes the transport time of the nearest patch of the Fermi surface in the bulk's full Boltzmann solution for scattering by phonons. A mean is over 192 evenly spread orientations, as for long grains in series.", "lab_check": "This model passed its lab check on elemental metals' films. With diffuse faces the main method differed from 16 measured rises in resistivity of thin single-crystal films, of 6 elemental metals and nearly all from one laboratory, by 39% on average (12 too low), where our limit for passing is 50%, and gave about half of the one magnet's. It differed from 12 less certain values by a factor of 1.5 on average. An earlier study of this model missed a stricter limit on more films. Lines are unchecked. No compound has a firm check.", "conventional_cell_by_method": {"r²SCAN": {"a_A": 5.9031}, "PBEsol": {"a_A": 5.8875}, "RPBE": {"a_A": 5.9841}}, "primitive_cell_in_r²SCAN": {"vectors_A": [[0.0, 2.9515, 2.9515], [2.9515, 0.0, 2.9515], [2.9515, 2.9515, 0.0]], "fractional_sites": [["Pd", 0.0, 0.0, 0.0], ["Al", 0.25, 0.25, 0.25], ["Al", 0.75, 0.75, 0.75]]}, "largest_difference_from_a_fuller_solution_on_the_Cartesian_axes_at_5_to_20_nm_percent": {"r²SCAN": 0.5, "PBEsol": 0.6, "RPBE": 0.6, "r²SCAN with spin–orbit coupling": 0.7}, "widths_nm": [2, 3, 4, 5, 7, 10, 15, 20, 30, 50], "mean_resistivity_uohm_cm": {"r²SCAN": {"bulk": 6.27, "film": [23.0, 18.0, 15.3, 13.6, 11.6, 10.0, 8.77, 8.12, 7.46, 6.95], "line": [44.0, 31.6, 25.3, 21.5, 17.2, 13.8, 11.2, 9.92, 8.63, 7.63]}, "PBEsol": {"bulk": 6.0, "film": [22.5, 17.6, 14.9, 13.3, 11.3, 9.75, 8.48, 7.83, 7.18, 6.68], "line": [43.5, 31.2, 24.9, 21.2, 16.8, 13.5, 10.9, 9.63, 8.34, 7.35]}, "RPBE": {"bulk": 6.75, "film": [24.0, 18.8, 16.0, 14.3, 12.2, 10.6, 9.3, 8.63, 7.96, 7.45], "line": [45.5, 32.7, 26.3, 22.4, 17.9, 14.5, 11.8, 10.5, 9.15, 8.13]}, "r²SCAN with spin–orbit coupling": {"bulk": 6.38, "film": [23.2, 18.2, 15.5, 13.8, 11.8, 10.2, 8.89, 8.23, 7.57, 7.06], "line": [44.4, 31.9, 25.6, 21.7, 17.3, 14.0, 11.3, 10.0, 8.74, 7.74]}}, "least_and_most_of_the_orientations_tried_in_r²SCAN_uohm_cm": {"film": {"5 nm": [10.9, 15.5], "10 nm": [8.82, 10.9], "20 nm": [7.57, 8.45]}, "line": {"5 nm": [16.4, 23.5], "10 nm": [11.7, 14.7], "20 nm": [9.09, 10.2]}}, "by_top_face_in_r²SCAN_uohm_cm": {"(001), with the current along [110]": {"film": {"5 nm": 14.4, "10 nm": 10.6, "20 nm": 8.44}, "line": {"5 nm": 23.1, "10 nm": 14.4, "20 nm": 10.0}}, "(001), with the current at right angles to [110]": {"film": {"5 nm": 14.4, "10 nm": 10.6, "20 nm": 8.44}, "line": {"5 nm": 23.1, "10 nm": 14.4, "20 nm": 10.0}}, "(110), with the current along [1-10]": {"film": {"5 nm": 10.9, "10 nm": 8.82, "20 nm": 7.57}, "line": {"5 nm": 23.1, "10 nm": 14.4, "20 nm": 10.0}}, "(110), with the current at right angles to [1-10]": {"film": {"5 nm": 11.9, "10 nm": 9.45, "20 nm": 7.97}, "line": {"5 nm": 21.0, "10 nm": 13.8, "20 nm": 10.0}}, "(111), with the current along [10-1]": {"film": {"5 nm": 15.0, "10 nm": 10.5, "20 nm": 8.23}, "line": {"5 nm": 23.5, "10 nm": 14.7, "20 nm": 10.2}}, "(111), with the current at right angles to [10-1]": {"film": {"5 nm": 15.0, "10 nm": 10.5, "20 nm": 8.23}, "line": {"5 nm": 21.2, "10 nm": 13.6, "20 nm": 9.78}}}, "mean_resistivity_of_a_10_nm_line": {"range_across_methods_as_percent_of_their_mean": 6.9, "over_copper's_in_the_same_functional": {"r²SCAN": 1.7, "PBEsol": 1.68, "RPBE": 1.67, "r²SCAN with spin–orbit coupling": 1.72}}, "mean_resistivity_of_a_5_nm_line": {"range_across_methods_as_percent_of_their_mean": 5.6, "over_copper's_in_the_same_functional": {"r²SCAN": 1.48, "PBEsol": 1.47, "RPBE": 1.45, "r²SCAN with spin–orbit coupling": 1.5}}, "run_times": ["r²SCAN relaxation of the crystal, with a search for lower electronic states, in the DFT code (3 atoms): 28 s on 32 vCPUs (AMD EPYC 9755).", "PBEsol relaxation of the crystal, with a search for lower electronic states, in the DFT code (3 atoms): 26 s on 32 vCPUs (Intel Xeon).", "RPBE relaxation of the crystal, with a search for lower electronic states, in the DFT code (3 atoms): 14 s on 32 vCPUs (AMD EPYC).", "r²SCAN phonons and phonon-limited resistivity, in the DFT code (3 atoms): 29 s on one H100.", "PBEsol phonons and phonon-limited resistivity, in the DFT code (3 atoms): 27 s on one H100.", "RPBE phonons and phonon-limited resistivity, in the DFT code (3 atoms): 212 s on 32 vCPUs (Intel Xeon).", "r²SCAN with spin–orbit coupling phonons and phonon-limited resistivity, in the DFT code (3 atoms): 48 s on one H100."]}